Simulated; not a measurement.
{"formula": "V10Fe", "space_group": "C2/m", "property": "magnetic ground state among collinear orders", "method": {"name": "r²SCAN", "program": "dft", "known_error": "On metals of V to Ni other than oxides and halides in our tests, it told rightly whether a magnet has a net moment or is an antiferromagnet in 82 of 96, made strong magnets' net moments 14% too large on average, and gave moments to 13 of 22 that have no magnetic order. Its competing phases and elements may have used any of our builds. Put on one zero, their energies agreed within 0.13 meV per atom in nine of ten, but about one magnetic run in fifty ended in another state."}, "notes": ["The moments are spins alone, and a site's is that within a sphere whose radius is about 0.4 of its atom's shortest bond.", "A label such as V1 counts that element's sites, in the structure's order.", "The polarisation is averaged over about 0.1 eV.", "Moments that are too large can reverse the polarisation's sign, as they do in iron.", "r²SCAN puts the magnetic metals Cr, Fe and Co too low in energy beside many of their compounds, so one that has been made can seem unstable, most of all where that element is among its competing phases.", "In our tests r²SCAN made most magnetic metals' net moments too large, a few by over half. A weak moment can be several times too large, and even a large one may not be real."], "caution": "Some of these results are doubtful; see the notes after them.", "values": {"magnetic_order": "ferrimagnetic", "kind_of_order_is_decided_in_this_method": true, "net_moment_μB_per_formula_unit": 1.58, "magnetisation_T": 0.13, "site_moments_μB": {"V1": 0.67, "V2": 0.38, "V3": -0.17, "V4": 0.6, "V5": -0.24, "Fe": -1.57}, "spin_polarisation_at_fermi_level_percent": 1, "list_of_orders": [{"order": "the ground state's order (spins opposed in all of the Fe–V1 pairs at 2.51 Å, all of the Fe–V2 pairs at 2.54 Å, none of the V2–V4 pairs at 2.56 Å and all of the Fe–V4 pairs at 2.57 Å)", "energy_meV_per_magnetic_atom": 0}, {"order": "spins opposed in all of the Fe–V1 pairs at 2.51 Å and all of the Fe–V2 pairs at 2.54 Å (0.5 μB on only 2/3 of the V)", "energy_meV_per_magnetic_atom": 8.8}, {"order": "spins opposed in none of the Fe–V1 pairs at 2.51 Å, all of the Fe–V2 pairs at 2.54 Å, all of the V2–V4 pairs at 2.56 Å and all of the Fe–V4 pairs at 2.57 Å", "energy_meV_per_magnetic_atom": 10.4}]}, "structure": {"cell": {"a": 12.139, "b": 4.232, "c": 6.399, "beta": 119.4}, "sites": [["V", "4i", 0.0898, 0, 0.4466], ["V", "4i", 0.1821, 0, 0.9106], ["V", "4i", 0.2764, 0, 0.3684], ["V", "4i", 0.3662, 0, 0.8222], ["V", "4i", 0.4528, 0, 0.275], ["Fe", "2a", 0, 0, 0]], "relaxed_in": "r²SCAN", "starting_structure": "a guess, made by putting other elements into another crystal's structure, and relaxing or resizing it with learned potentials"}, "ground_state": {"method": "r²SCAN", "program": "dft", "energy_above_hull_meV_per_atom": 5}, "notes_on_the_results": {"notes": ["By their coarse meshes of k-points, the list's energies can be several meV off.", "Spins are opposed in all of the Fe–V1 pairs at 2.51 Å and in all of the Fe–V4 pairs at 2.57 Å.", "This is the lowest state found from 53 collinear starts. The list's distances and energies, per magnetic atom, are from rougher runs with fewer k-points, on the structure relaxed from parallel spins. Some spins of a parallel start turned over by themselves, so there is no relaxed parallel state to compare with. The list leaves out further states, from +11.9 up. The atoms that count as magnetic here are 2/5 of the V and all of the Fe."]}}